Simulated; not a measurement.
{"formula": "Y5Sb3", "space_group": "Pnma", "property": "magnetic ground state among collinear orders", "method": {"name": "r²SCAN+rVV10", "program": "dft", "known_error": "On metals with no moment on V to Ni or in an f shell in our tests, it told rightly whether a magnet has a net moment or is an antiferromagnet in 4 of 7, gave moments to 7 of 18 that have no magnetic order, and made weak magnets' moments several times too large. Its competing phases and elements may have used any of our builds. Put on one zero, their energies agreed within 0.13 meV per atom in nine of ten, but about one magnetic run in fifty ended in another state."}, "notes": ["The moments are spins alone, and a site's is that within a sphere whose radius is about 0.4 of its atom's shortest bond.", "A label such as Y1 counts that element's sites, in the structure's order.", "The values with spin–orbit coupling rest on a further run, with no atom moved and the spins started along c. All the others leave it out.", "The polarisation is averaged over about 0.1 eV."], "caution": "Some of these results are doubtful; see the notes after them.", "values": {"magnetic_order": "ferromagnetic", "kind_of_order_is_decided_in_this_method": false, "net_moment_μB_per_formula_unit": 0.72, "magnetisation_T": 0.037, "site_moments_μB": {"Y1": 0.11, "Y2": 0.12, "Y4": 0.06}, "spin_polarisation_at_fermi_level_percent": 3, "with_spin_orbit": {"net_spin_moment_μB_per_formula_unit": 0.81}, "without_it_on_the_same_k_points": {"net_spin_moment_μB_per_formula_unit": 0.79}, "list_of_orders": [{"order": "parallel spins", "energy_meV_per_magnetic_atom": 0}, {"order": "no moments", "energy_meV_per_magnetic_atom": 2.4}]}, "structure": {"cell": {"a": 11.915, "b": 9.253, "c": 8.119}, "sites": [["Y", "4c", 0.0039, 0.25, 0.0265], ["Y", "4c", 0.2262, 0.25, 0.3286], ["Y", "4c", 0.2921, 0.25, 0.8443], ["Y", "8d", 0.0679, 0.0569, 0.6903], ["Sb", "4c", 0.4768, 0.25, 0.093], ["Sb", "8d", 0.1738, 0.5083, 0.0632]], "relaxed_in": "r²SCAN+rVV10", "starting_structure": "a calculated one from the Materials Cloud three-dimensional crystals database, as copied in the data set Massive Atomic Diversity"}, "ground_state": {"method": "r²SCAN+rVV10", "program": "dft", "energy_above_hull_meV_per_atom": 11}, "notes_on_the_results": {"notes": ["By their coarse meshes of k-points, the list's energies can be several meV off.", "The crystal lies 11 meV per atom above another structure of this formula, one from the Materials Project in space group P6_3/mcm.", "The magnetic order is undecided, since the lowest states are too close to rank with confidence. One of them has no moments, and the values are for another. DFT often gives a metal weak moments that the real one lacks, so this one's may not be real.", "No state is clearly lower than this one, of those found from nine collinear starts. The list's distances and energies, per magnetic atom, are from rougher runs with fewer k-points, on the structure relaxed from parallel spins. With the full k-points, and relaxed only where that promised a gain, the best other state lies 1.4 meV per magnetic atom higher. One rougher run, whose opposed spins are slight within the atomic spheres, ended 1.3 meV per magnetic atom below parallel spins, and isn't counted among the other states. The atoms that count as magnetic here are 2/5 of the Y."]}}